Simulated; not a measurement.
{"formula": "Sr4As2O", "space_group": "I4/mmm", "property": "phonon spectrum", "method": {"name": "harmonic phonons by finite displacements in r²SCAN+rVV10", "program": "The DFT code for the forces and phonopy 4.13 for the interpolation, with our own scripts for the force constants and sums", "known_error": "In our tests of r²SCAN on insulators without moments, the highest optical frequency at Γ, without any longitudinal shift, was typically 1.3% from the measured one (91 crystals) and the entropy at 298 K 1.2% (62), with nine in ten within about 6 and 4%, but one soft polar mode was 30% too low."}, "notes": ["The force constants are from frozen waves at 10 distinct wavevectors, on a superlattice that is at least 13 Å across.", "The LO–TO splitting is from Born charges and ε∞ found by perturbation theory with r²SCAN.", "The optical frequencies at Γ are without the shift of the longitudinal modes.", "The sums over the modes are given whether or not the crystal survives to each temperature, and leave out anharmonicity and thermal expansion.", "An instability between the calculated wavevectors could be missed, as could a weak one to a uniform strain.", "The Debye temperature is that of a Debye spectrum with the same mean frequency, and can lie far from the usual one, which rests on the sound waves.", "The dispersion's lines are in the reciprocal axes of the conventional cell, and run from Γ up to the wave that doubles the primitive cell. A point with * is interpolated, which is least sure for the lowest branches, and can make a real mode imaginary. At ζ = 0 the longitudinal modes have their shift for that direction.", "Wavevectors q are in the reciprocal axes of the conventional cell.", "The remaining notes are on the crystal's structure and ground state.", "The gap in r²SCAN+rVV10 is typically 20 to 30% too narrow, by our tests."], "structure": {"cell": {"a": 4.827, "c": 16.284}, "sites": [["Sr", "4c", 0, 0.5, 0], ["Sr", "4e", 0, 0, 0.1731], ["As", "4e", 0, 0, 0.364], ["O", "2a", 0, 0, 0]], "relaxed_in": "r²SCAN+rVV10", "starting_structure": "a calculated one from the Materials Project"}, "values": {"has_imaginary_modes": false, "highest_frequency_cm-1": 459, "optical_frequencies_at_gamma_cm-1": [61, 67, 67, 82, 86, 86, 98, 98, 108, 108, 131, 146, 163, 164, 164, 215, 367, 367], "highest_longitudinal_frequency_at_gamma_cm-1": 404, "frequencies_at_zone_boundary_cm-1": {"q = (1/2, 1/2, 0)": [28, 43, 58, 66, 89, 94, 99, 107, 114, 117, 118, 122, 124, 130, 147, 151, 174, 183, 252, 451, 452], "q = (1/2, 0, 1/2)": [35, 55, 64, 71, 74, 83, 92, 96, 97, 121, 123, 125, 144, 144, 147, 148, 154, 185, 217, 374, 459], "q = (0, 0, 1)": [41, 41, 60, 60, 76, 82, 83, 83, 93, 94, 94, 109, 109, 122, 142, 165, 165, 198, 246, 367, 367]}, "dispersion_cm-1": {"(ζ, 0, 0)": {"ζ = 0": [0, 0, 0, 61, 67, 78, 82, 86, 86, 98, 98, 107, 131, 146, 146, 163, 164, 178, 215, 367, 404], "ζ = 1/4*": [34, 39, 45, 70, 73, 74, 83, 88, 99, 104, 114, 121, 124, 146, 154, 157, 165, 193, 201, 371, 433], "ζ = 1/2": [34, 55, 64, 74, 77, 82, 83, 98, 107, 117, 121, 125, 136, 146, 147, 152, 157, 184, 217, 374, 459], "ζ = 3/4*": [43, 50, 59, 63, 74, 82, 87, 88, 95, 108, 113, 115, 131, 136, 141, 158, 175, 193, 211, 372, 423], "ζ = 1": [41, 41, 60, 60, 76, 82, 83, 83, 93, 94, 94, 109, 109, 122, 142, 165, 165, 198, 246, 367, 367]}, "(ζ, ζ, 0)": {"ζ = 0": [0, 0, 0, 61, 67, 78, 82, 86, 86, 98, 98, 107, 131, 146, 146, 163, 164, 178, 215, 367, 404], "ζ = 1/8*": [31, 37, 43, 52, 67, 73, 87, 87, 97, 102, 109, 110, 127, 145, 151, 164, 164, 184, 207, 379, 414], "ζ = 1/4": [40, 56, 60, 65, 66, 77, 86, 108, 108, 109, 112, 120, 123, 142, 150, 161, 168, 193, 209, 409, 432], "ζ = 3/8*": [39, 55, 60, 66, 75, 88, 99, 106, 110, 115, 121, 122, 124, 134, 151, 152, 172, 184, 239, 439, 447], "ζ = 1/2": [28, 43, 58, 66, 89, 94, 99, 107, 114, 117, 118, 122, 124, 130, 147, 151, 174, 183, 252, 451, 452]}, "(0, 0, ζ)": {"ζ = 0": [0, 0, 0, 67, 67, 82, 86, 86, 98, 98, 104, 107, 107, 131, 163, 164, 164, 195, 245, 367, 367], "ζ = 1/4*": [14, 14, 24, 67, 67, 82, 86, 86, 97, 97, 103, 108, 108, 131, 160, 164, 164, 196, 245, 367, 367], "ζ = 1/2": [26, 26, 47, 66, 66, 82, 84, 84, 96, 96, 100, 108, 108, 129, 152, 164, 164, 197, 245, 367, 367], "ζ = 3/4*": [36, 36, 63, 63, 66, 82, 84, 84, 94, 94, 96, 109, 109, 125, 145, 164, 164, 197, 246, 367, 367], "ζ = 1": [41, 41, 60, 60, 76, 82, 83, 83, 93, 94, 94, 109, 109, 122, 142, 165, 165, 198, 246, 367, 367]}}, "density_of_states": {"bin_width_cm-1": 25, "percent_of_modes": [0, 7, 14, 16, 19, 13, 11, 5, 3, 1, 0, 0, 0, 0, 1, 2, 2, 3, 2]}, "mean_frequency_cm-1": 142, "mean_frequency_by_element_cm-1": {"Sr": 112, "As": 118, "O": 313}, "debye_temperature_of_the_mean_frequency_K": 273, "widest_gap_cm-1": 115, "branch_groups": [{"branches": 19, "range_cm-1": [0, 252], "kinetic_energy_percent": {"Sr": 63, "As": 32}}, {"branches": 2, "range_cm-1": [367, 459], "kinetic_energy_percent": {"O": 94}}], "zero_point_energy_meV_per_atom": 26.5, "vibrational_free_energy_meV_per_atom": {"50 K": 25, "100 K": 20, "200 K": -5, "298 K": -41, "600 K": -195, "1000 K": -458}, "vibrational_entropy_J_per_K_mol_atoms": {"50 K": 6.2, "100 K": 16.3, "200 K": 30.5, "298 K": 39.7, "600 K": 56.7, "1000 K": 69.3}, "isochoric_heat_capacity_J_per_K_mol_atoms": {"50 K": 10.8, "100 K": 18.1, "200 K": 22.4, "298 K": 23.6, "600 K": 24.6, "1000 K": 24.8}, "isochoric_specific_heat_at_298_K_J_per_g_K": 0.32, "mean_on_site_force_constant_N_per_m": {"Sr": 82, "As": 67, "O": 112}, "rms_displacement_along_one_axis_at_298_K_Å": {"Sr": 0.116, "As": 0.104, "O": 0.176}, "rms_displacement_along_one_axis_at_0_K_Å": {"Sr": 0.047, "As": 0.046, "O": 0.076}, "rms_displacement_by_axis_at_298_K_Å": {"Sr": {"c": 0.118, "perpendicular to c": 0.116}, "As": {"c": 0.086, "perpendicular to c": 0.112}, "O": {"c": 0.285, "perpendicular to c": 0.077}}}, "ground_state": {"method": "r²SCAN+rVV10", "program": "dft", "energy_above_hull_meV_per_atom": 0, "magnetic_order": "none"}, "notes_on_the_results": {"notes": ["The zone's boundary is listed only where a wave doubles the cell. The softest mode there has 96% of its kinetic energy on Sr. Sr moves furthest."]}, "run_times": {"this_property": ["r²SCAN+rVV10 single point (7 atoms, 256 k-points): 14 s on 4 vCPUs (Intel Xeon).", "r²SCAN+rVV10 single point, 48 runs: from 13 s (7 atoms, 256 k-points) to 57 s (28 atoms, 64 k-points) on 16 vCPUs (AMD EPYC), summing to 26 min.", "r²SCAN DFPT permittivity and Born charges with their ground state (7 atoms, 72 k-points, further k-points of its own for the field's response): 35 s on 4 vCPUs (AMD EPYC).", "phonopy, phonon spectrum and thermal properties from given force constants (7 atoms): 2 s on 4 vCPUs (AMD EPYC).", "phonopy, phonon density of states from given force constants (7 atoms): 2 s on 4 vCPUs (AMD EPYC).", "phonopy, phonon dispersion from given force constants (7 atoms): 1 s on 4 vCPUs (AMD EPYC).", "Together these used 7.0 vCPU-hours."]}}